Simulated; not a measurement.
{"material": "GaN with Sb on 25% of the cation sites, stress-free", "wanted": "its permittivity, stiffness and piezoelectric constants", "series": ["GaN with 12 X on cation sites, in a cell of 48 formula units, stress-free: the element X changes", "GaN with n Sb on cation sites, in a cell of 48 formula units, stress-free: the number n changes"], "method": "Plane-wave PAW DFT in our DFT code, at 0 K, in a neutral periodic cell of 48 formula units, Ga36Sb12N48, with a smooth cutoff centred at 570 eV (510 in HSE06). Structures were searched with the learned potential PET-MAD, and relaxed on the forces of r²SCAN+rVV10. The cations are in one fixed quasi-random arrangement. The cell's a and c are relaxed, and it keeps its hexagonal shape. Values in r²SCAN, PBEsol, LDA and HSE06 are each relaxed again in that functional, on its own lattice. Gaps are between the last filled and the first empty level on four k-points that include Γ, after a search for lower electronic states. Optical permittivities and Born charges are by perturbation theory, on k-points that our DFT code refines. The ions' harmonic response, the stiffness and the Berry phases are by finite differences on a shifted 2×2×2 k-mesh, and in HSE06 on those four points.", "definitions": "Permittivities are relative and at fixed strain, stiffnesses are at fixed field, and piezoelectric constants are the proper ones. All are those of one domain, with no part from moving walls, hopping defects or a change of phase. Axis 3 is c, from a cation to the anion that it bonds along c, and the tensors are averaged about it. d33f = e33/C33 and e31f = e31 − e33·C13/C33 are a clamped film's, kt² = e33²/(e33² + ε₀·ε33·C33), and the sound speed is the longitudinal one at open circuit. The effective polar frequency is that at which one vibration with all the Born charges' strength would give the ions' part of the permittivity. The shifts are means along axis 3, for a field or a strain along it, and linearity is tested only there. Coordinations are Hoppe's effective ones.", "known_errors": ["Mean errors of r²SCAN+rVV10 against measurements at room temperature, with marks that were set beforehand: undoped wurtzites' stiffness, 5% on 15 values (mark 10%); undoped wurtzites' piezoelectric constants, 17% on 6 values (mark 20%); undoped wurtzites' static permittivity, 8% on 5 values (mark 15%); d33 in wurtzite alloys other than AlScN, 57% on 4 values (mark 30%), which misses; their gain in d33, 37% on 6 changes with doping (mark 50%); wurtzites' optical permittivity, 12% on 11 values (mark 10%) and 37% on 5 changes with doping (mark 50%), which misses.", "For GaN alone, the sizes were off by these amounts: static permittivity +0 to +1% (2 values); stiffness −2 to +5% (5 values); optical permittivity +1% (1 value).", "Most alloys' measured values are films' or resonators', and laboratories differ by up to about half, so that error may not all be the method's. Strained films, GaN's piezoelectric constants and hosts other than AlN, GaN and ZnO weren't checked against measurements.", "Against denser k-meshes, in three alloys, the semilocal permittivities, stiffnesses and e33 moved by 0.2% at most, and the shears' e by under 2%.", "In 8 polar cells VASP, along our DFT code's patterns of shifts, differed on average by 12.6% in the ions' part of ε33, 1.2% in e33 and 0.3% in C33.", "In 12 nitride alloys, the standard deviation between two or three quasi-random arrangements was 0 to 8% in e33, 1 to 12% in d33f and 0 to 5% in ε33."], "doubts": ["Some of these results are doubtful; see the notes after them."], "phases": {"wurtzite": {"static_permittivity_33": {"r²SCAN+rVV10": 18.76, "r²SCAN": 18.38, "PBEsol": 21.13, "LDA": 20.25, "HSE06": 17.27}, "static_permittivity_11": {"r²SCAN+rVV10": 21.72, "r²SCAN": 21.97, "PBEsol": 23.8, "LDA": 23.1, "HSE06": 20.48}, "optical_permittivity_33": {"r²SCAN+rVV10": 8.5, "r²SCAN": 8.42, "PBEsol": 9.93, "LDA": 9.6, "HSE06": 7.53}, "optical_permittivity_11": {"r²SCAN+rVV10": 8.05, "r²SCAN": 7.98, "PBEsol": 9.32, "LDA": 8.98, "HSE06": 7.17}, "e33_C_per_m2": {"r²SCAN+rVV10": -0.31, "r²SCAN": -0.31, "PBEsol": -0.45, "LDA": -0.36, "HSE06": -0.22}, "e31_C_per_m2": {"r²SCAN+rVV10": 0.37, "r²SCAN": 0.34, "PBEsol": 0.34, "LDA": 0.3, "HSE06": 0.27}, "e15_C_per_m2": {"r²SCAN+rVV10": -0.33, "r²SCAN": -0.37, "PBEsol": -0.21, "LDA": -0.28, "HSE06": -0.41}, "d33_pm_per_V": {"r²SCAN+rVV10": -2.4, "r²SCAN": -2.4, "PBEsol": -3.3, "LDA": -2.5, "HSE06": -1.7}, "d31_pm_per_V": {"r²SCAN+rVV10": 1.9, "r²SCAN": 1.8, "PBEsol": 2.1, "LDA": 1.6, "HSE06": 1.3}, "d15_pm_per_V": {"r²SCAN+rVV10": -4.7, "r²SCAN": -5.4, "PBEsol": -3.2, "LDA": -4.0, "HSE06": -5.6}, "d33f_pm_per_V": {"r²SCAN+rVV10": -1.08, "r²SCAN": -1.11, "PBEsol": -1.75, "LDA": -1.3, "HSE06": -0.76}, "e31f_C_per_m2": {"r²SCAN+rVV10": 0.48, "r²SCAN": 0.45, "PBEsol": 0.51, "LDA": 0.43, "HSE06": 0.35}, "thickness_coupling_kt2_percent": {"r²SCAN+rVV10": 0.2, "r²SCAN": 0.2, "PBEsol": 0.4, "LDA": 0.3, "HSE06": 0.1}, "C33_GPa": {"r²SCAN+rVV10": 283, "r²SCAN": 279, "PBEsol": 260, "LDA": 280, "HSE06": 287}, "C11_GPa": {"r²SCAN+rVV10": 229, "r²SCAN": 224, "PBEsol": 218, "LDA": 234, "HSE06": 230}, "C12_GPa": {"r²SCAN+rVV10": 105, "r²SCAN": 100, "PBEsol": 103, "LDA": 111, "HSE06": 100}, "C13_GPa": {"r²SCAN+rVV10": 103, "r²SCAN": 100, "PBEsol": 99, "LDA": 106, "HSE06": 101}, "C44_GPa": {"r²SCAN+rVV10": 71, "r²SCAN": 69, "PBEsol": 67, "LDA": 70, "HSE06": 73}, "sound_speed_along_c_km_per_s": {"r²SCAN+rVV10": 6.67, "r²SCAN": 6.64, "PBEsol": 6.41, "LDA": 6.55, "HSE06": 6.72}, "gap_eV": {"r²SCAN+rVV10": 0.75, "r²SCAN": 0.75, "PBEsol": 0.53, "LDA": 0.6, "HSE06": 1.24}, "lattice_constants_A": {"r²SCAN+rVV10": [3.311, 5.298], "r²SCAN": [3.322, 5.307], "PBEsol": [3.312, 5.312], "LDA": [3.282, 5.266], "HSE06": [3.319, 5.292]}, "what_explains_them_in_r²SCAN+rVV10": {"c_over_a": 1.6, "mean_u": 0.3783, "least_and_most_buckling_of_a_column_A": [0.05, 0.95], "volume_per_cation_site_A3": 25.15, "density_g_per_cm3": 6.387, "by_element": {"Ga": {"coordination": 4.0, "bond_A": 1.965, "bader_charge_e": 1.65, "born_charge_11_33_e": [2.85, 2.96], "shift_against_N_pm_per_MV_per_cm": 0.36, "shift_against_N_pm_per_percent_of_strain": 0.5}, "Sb": {"coordination": 3.2, "bond_A": 2.13, "bader_charge_e": 1.51, "born_charge_11_33_e": [3.18, 3.36], "shift_against_N_pm_per_MV_per_cm": 0.44, "shift_against_N_pm_per_percent_of_strain": 0.59}, "N": {"coordination": 3.7, "bond_A": 1.989, "bader_charge_e": -1.61, "born_charge_11_33_e": [-2.93, -3.06]}}, "largest_shear_stress_that_the_held_shape_leaves_GPa": 2.9, "effective_polar_frequency_11_33_per_cm": [331, 400], "ions'_part_of_the_permittivity_33": {"linear": 10.26, "between fields of ±1 MV/cm": 10.27}, "with_the_ions_clamped": {"e33_C_per_m2": -1.04, "C33_GPa": 370}, "ions'_part_of_e33_C_per_m2": {"linear": 0.73, "between strains of ±0.5%": 0.73}}}}, "changes": {"from": "GaN, stress-free", "the wurtzite phase's static permittivity along c": {"r²SCAN+rVV10": 8.22, "r²SCAN": 7.75, "PBEsol": 9.94, "LDA": 9.55, "HSE06": 6.99, "methods_agree_on_the_sign": "yes"}, "the wurtzite phase's e33, in C/m²": {"r²SCAN+rVV10": -1.1, "r²SCAN": -1.04, "PBEsol": -1.2, "LDA": -1.17, "HSE06": -0.99, "methods_agree_on_the_sign": "yes"}, "the wurtzite phase's d33 with its plane clamped, in pm/V": {"r²SCAN+rVV10": -3.04, "r²SCAN": -2.93, "PBEsol": -3.71, "LDA": -3.28, "HSE06": -2.68, "methods_agree_on_the_sign": "yes"}, "the wurtzite phase's thickness coupling kt², in %": {"r²SCAN+rVV10": -1.4, "r²SCAN": -1.2, "PBEsol": -1.1, "LDA": -1.4, "HSE06": -1.5, "methods_agree_on_the_sign": "yes"}, "the wurtzite phase's C33, in GPa": {"r²SCAN+rVV10": -121, "r²SCAN": -120, "PBEsol": -122, "LDA": -129, "HSE06": -114, "methods_agree_on_the_sign": "yes"}}, "r²SCAN+rVV10_structure_of_the_wurtzite_phase": {"cell_A": [[9.933, 0.0, 0.0], [0.0, 11.47, 0.0], [0.0, 0.0, 10.595]], "fractional_positions": {"Ga": "0.9907 0.0089 0.9993; 0.1551 0.2513 0.0146; 0.9920 0.1666 0.2556; 0.1727 0.4215 0.2448; 0.9817 0.0135 0.5069; 0.1574 0.2537 0.4971; 0.9985 0.1766 0.7507; 0.1552 0.4205 0.7465; 0.0210 0.5048 0.9941; 0.0016 0.6716 0.2504; 0.1480 0.9383 0.2529; 0.9983 0.5036 0.5090; 0.1404 0.7695 0.4921; 0.9860 0.6717 0.7433; 0.1469 0.9208 0.7346; 0.3200 0.1699 0.2366; 0.5126 0.3931 0.2537; 0.5024 0.2374 0.4996; 0.3468 0.4750 0.0107; 0.5171 0.7197 0.9893; 0.5014 0.9230 0.2438; 0.5074 0.7580 0.4906; 0.5073 0.9075 0.7283; 0.8470 0.2492 0.9997; 0.6729 0.1532 0.2554; 0.6798 0.0036 0.5010; 0.8301 0.2507 0.5114; 0.6788 0.1593 0.7462; 0.8355 0.4179 0.7572; 0.6990 0.4883 0.0130; 0.8389 0.7496 0.0026; 0.8389 0.9149 0.2561; 0.6646 0.4963 0.5179; 0.8340 0.7522 0.5068; 0.6661 0.6827 0.7673; 0.8324 0.9175 0.7527", "Sb": "0.1712 0.7514 0.9948; 0.3404 0.9870 0.9766; 0.5000 0.2249 0.9944; 0.3298 0.9852 0.4637; 0.3478 0.1572 0.7671; 0.4937 0.4383 0.7801; 0.3173 0.6938 0.2481; 0.3317 0.5136 0.4809; 0.3229 0.6886 0.7545; 0.6445 0.9857 0.9925; 0.8632 0.4034 0.2639; 0.6598 0.6570 0.2514", "N": "0.9889 0.0091 0.1857; 0.1405 0.2607 0.2029; 0.9886 0.1726 0.4405; 0.1578 0.4193 0.4342; 0.9880 0.0131 0.6909; 0.1378 0.2690 0.6740; 0.0043 0.1688 0.9374; 0.1771 0.4110 0.9334; 0.0658 0.5396 0.1631; 0.1372 0.7842 0.1923; 0.9929 0.6648 0.4358; 0.1298 0.9340 0.4381; 0.9887 0.5072 0.6936; 0.1231 0.7667 0.6678; 0.9959 0.6698 0.9302; 0.1318 0.9179 0.9212; 0.3290 0.0004 0.2675; 0.5136 0.2304 0.1956; 0.3268 0.1755 0.4407; 0.5106 0.4026 0.4463; 0.3313 0.9775 0.6628; 0.5158 0.2141 0.6754; 0.2940 0.1433 0.0534; 0.5436 0.3990 0.9693; 0.3518 0.4462 0.1829; 0.4546 0.7881 0.1464; 0.3250 0.7775 0.4249; 0.5298 0.9213 0.4339; 0.2836 0.5302 0.6666; 0.5043 0.7382 0.6669; 0.4240 0.5911 0.8979; 0.5766 0.8407 0.8792; 0.6764 0.9898 0.1954; 0.8262 0.2358 0.1872; 0.6746 0.1647 0.4390; 0.8274 0.4163 0.4623; 0.6749 0.9966 0.6848; 0.8304 0.2547 0.6946; 0.6990 0.1623 0.9329; 0.8580 0.4130 0.9457; 0.6858 0.4767 0.2028; 0.8372 0.7496 0.1925; 0.6735 0.6607 0.4498; 0.8354 0.9139 0.4414; 0.6730 0.5098 0.7049; 0.8249 0.7555 0.6920; 0.6947 0.6470 0.9578; 0.8348 0.9163 0.9440"}}, "notes_on_the_results": {"doubts": ["In PBEsol and LDA the wurtzite phase's gap is under 0.6 eV, where a functional's error in the gap can weigh heavily on the responses.", "The methods disagree widely on the wurtzite phase's d33 with its plane clamped, in pm/V: from -1.75 to -0.76."]}, "run_times": ["one phase's search with PET-MAD, and its r²SCAN+rVV10 relaxations in our DFT code, 2 runs (96 atoms): 389 to 425 s each on 8 vCPUs (AMD EPYC).", "r²SCAN+rVV10 relaxations and responses to fields and strains, for 1 phase, in our DFT code (96 atoms): 169 s on one H200.", "the phases relaxed again in r²SCAN, in our DFT code, with steps from PET-MAD (96 atoms): 99 s on 8 vCPUs (AMD EPYC).", "r²SCAN relaxations and responses to fields and strains, for 1 phase, in our DFT code (96 atoms): 112 s on one H200.", "the phases relaxed again in PBEsol, in our DFT code, with steps from PET-MAD (96 atoms): 125 s on 8 vCPUs (AMD EPYC).", "PBEsol relaxations and responses to fields and strains, for 1 phase, in our DFT code (96 atoms): 110 s on one H200.", "the phases relaxed again in LDA, in our DFT code, with steps from PET-MAD (96 atoms): 61 s on 8 vCPUs (AMD EPYC).", "LDA relaxations and responses to fields and strains, for 1 phase, in our DFT code (96 atoms): 83 s on one H200.", "HSE06 relaxations and responses to fields and strains, for 1 phase, in our DFT code (96 atoms): 339 s on one H200."]}